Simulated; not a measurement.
{"formula": "TiSe5", "space_group": "Cmcm", "property": "band gap", "method": {"name": "HSE06, without phonons or spin–orbit coupling", "program": "dft", "known_error": "In our tests HSE06 closed several narrow gaps, of up to 0.3 eV, and an optical one of 0.75 eV. A zero can also be false where the real crystal has a lower symmetry."}, "notes": ["The calculation keeps the crystal's symmetry, so it could miss a gap that needs orbitals or charges to order, or atoms to pair."], "caution": "The crystal's structure or ground state is in some doubt; see the notes after the results.", "structure": {"cell": {"a": 3.565, "b": 13.451, "c": 12.182}, "sites": [["Ti", "4c", 0, 0.1819, 0.25], ["Se", "4c", 0, 0.825, 0.25], ["Se", "8f", 0, 0.2841, 0.0634], ["Se", "8f", 0, 0.4314, 0.6543]], "relaxed_in": "r²SCAN+rVV10", "starting_structure": "a calculated one, made by putting other elements into a structure from the Materials Project or the Crystallography Open Database and relaxing it with the learned potential PET-OMat"}, "values": {"band_gap_eV": 0.0}, "ground_state": {"method": "r²SCAN+rVV10", "program": "dft", "energy_above_hull_meV_per_atom": 4, "band_gap_eV": 0.0, "magnetic_order": "none"}, "notes_on_the_results": {"notes": ["The bands touch, cross or nearly do, so any gap is under 0.05 eV.", "The band edges aren't followed once the gap has closed, so how far the bands overlap or have crossed is unknown.", "The remaining notes are on the crystal's structure and ground state.", "The ground state's bands, in r²SCAN+rVV10, touch or overlap only slightly, and that functional can close a real gap."]}, "run_times": {"this_property": ["HSE06 single point with band energies (12 atoms, 80 k-points, bands at 5 k-points): 4.2 min on 16 vCPUs (AMD EPYC).", "HSE06 single point (12 atoms, 80 k-points): 1.7 min on 16 vCPUs (AMD EPYC).", "Together these used 94 vCPU-minutes."]}}